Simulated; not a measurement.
{"formula": "C4H14Cl2NO8Sm", "space_group": "P2_1", "property": "relaxed structure and formation energy", "method": {"name": "r²SCAN+rVV10", "program": "our DFT code", "known_error": "On molecular and organic crystals with hydrogen in our tests, none with a Hubbard U, it put 14 formation energies 0.1 eV per atom below their measured enthalpies, and made volumes 5% too small, on average. Its competing phases and elements may have used one too. Put on one zero, their energies agreed within 0.13 meV per atom in nine of ten, but about one magnetic run in fifty ended in another state."}, "notes": ["The hull is built from a list of measured and predicted phases of these elements, in the same method. Most of those were relaxed by a learned potential and then loosely by DFT, which in a few left the potential's cell as it was.", "The formation energy leaves out zero-point energy, which matters with so much hydrogen, and in our tests those of compounds rich in N–H bonds lay 0.06 to 0.19 eV per atom below their measured enthalpies.", "An organic compound can lie far above the hull and still keep, since its bonds change only over high barriers.", "The groups are judged by their atoms' distances, and leave out bonds to metals.", "A label such as H1 counts that element's sites, in the structure's order.", "Our list of phases has no other structure of this formula, so none was compared.", "Sm is calculated as trivalent, with its 4f electrons held in the core, so their moment and levels are left out. Its PAW file is pslibrary's, regenerated with an added f projector that was set by agreement with VASP.", "Holding 4f in the core leaves false steps in formation energy from one lanthanide to the next. In our tests against measurement, and relative to La₂O₃, the sesquioxides in plain r²SCAN are bound too weakly by 0.4 eV for each Pr, 0.25 for Nd and 0.1 for Sm, and too strongly by up to 0.1 for Tb to Er and 0.2 for Tm. Gd's and Lu's, with 4f in the valence, are 0.15 and 0.2 too weak on that scale. The steps are smaller in alloys. The energy above the hull mostly cancels these steps. A frozen 4f shell overstates the lanthanides' contraction. In our r²SCAN tests against measured cells, insulators' volumes were typically 2% too large with Pr or Nd and 1 to 2% too small with Dy to Tm, against 0.5% too large with Y, La or Lu. Sm's empty 4f level may really lie below the conduction band, and narrow the gap.", "The gap in r²SCAN+rVV10 is usually too narrow, unless a real 4f level lies inside it."], "structure": {"cell": {"a": 9.019, "b": 7.321, "c": 9.201, "beta": 91.35}, "sites": [["N", "2a", 0.156, 0.0162, 0.2838], ["H", "2a", 0.0613, 0.0211, 0.2182], ["H", "2a", 0.1228, 1.0145, 0.3903], ["H", "2a", 0.1569, 0.7349, 0.2577], ["H", "2a", 0.1667, 0.4221, 0.2597], ["H", "2a", 0.1839, 0.7203, 0.6525], ["H", "2a", 0.1706, 0.0345, 0.6852], ["H", "2a", 0.2212, 0.1289, 0.2672], ["H", "2a", 0.2194, 0.4095, 0.0978], ["H", "2a", 0.2066, 0.8813, 0.0184], ["H", "2a", 0.2443, 0.5835, 0.7702], ["H", "2a", 0.2391, 0.3486, 0.4854], ["H", "2a", 0.2331, 0.1751, 0.7984], ["H", "2a", 0.3402, 0.7175, 0.068], ["H", "2a", 0.3837, 0.2609, 0.5584], ["Sm", "2a", 0.4837, 0.8846, 0.717], ["C", "2a", 0.2376, 0.8458, 0.2499], ["C", "2a", 0.2967, 0.8516, 0.0969], ["C", "2a", 0.3575, 0.8114, 0.3666], ["C", "2a", 0.4191, 0.9905, 0.0764], ["O", "2a", 0.254, 0.4043, 0.2001], ["O", "2a", 0.2617, 0.073, 0.7361], ["O", "2a", 0.2747, 0.6768, 0.7004], ["O", "2a", 0.3426, 0.3178, 0.4703], ["O", "2a", 0.3534, 0.9016, 0.4813], ["O", "2a", 0.4483, 0.0998, 0.1791], ["O", "2a", 0.4517, 0.6895, 0.3388], ["O", "2a", 0.4849, 0.9897, 0.9577], ["Cl", "2a", 0.0088, 0.3976, 0.425], ["Cl", "2a", 0.1253, 0.3962, 0.8969]], "relaxed_in": "r²SCAN+rVV10", "before_relaxation": {"source": "a measured one from the Crystallography Open Database", "space_group": "P2_1", "cell": {"a": 9.137, "b": 7.638, "c": 9.201, "beta": 91.57}, "sites": [["N", "2a", 0.1577, 0, 0.3013], ["H", "2a", 0.0728, 0.0031, 0.2514], ["H", "2a", 0.1408, 0.9971, 0.396], ["H", "2a", 0.1715, 0.7429, 0.2598], ["H", "2a", 0.178, 0.4097, 0.232], ["H", "2a", 0.189, 0.7197, 0.723], ["H", "2a", 0.209, 0.0987, 0.671], ["H", "2a", 0.2098, 0.0949, 0.281], ["H", "2a", 0.213, 0.3707, 0.118], ["H", "2a", 0.2174, 0.8786, 0.0402], ["H", "2a", 0.255, 0.6177, 0.787], ["H", "2a", 0.258, 0.3527, 0.484], ["H", "2a", 0.26, 0.1757, 0.767], ["H", "2a", 0.3406, 0.7438, 0.0808], ["H", "2a", 0.348, 0.2747, 0.544], ["Sm", "2a", 0.4899, 0.8903, 0.7262], ["C", "2a", 0.2403, 0.8413, 0.2601], ["C", "2a", 0.2992, 0.8561, 0.107], ["C", "2a", 0.3593, 0.8022, 0.3761], ["C", "2a", 0.414, 0.9958, 0.0842], ["O", "2a", 0.2545, 0.4206, 0.187], ["O", "2a", 0.2689, 0.0755, 0.7359], ["O", "2a", 0.2787, 0.6978, 0.7314], ["O", "2a", 0.335, 0.3091, 0.4607], ["O", "2a", 0.3617, 0.8906, 0.4895], ["O", "2a", 0.4366, 0.1091, 0.1835], ["O", "2a", 0.4472, 0.6795, 0.3485], ["O", "2a", 0.4818, 0.995, 0.9668], ["Cl", "2a", 0.0053, 0.3888, 0.408], ["Cl", "2a", 0.1237, 0.3937, 0.8816]]}}, "values": {"formation_energy_eV_per_atom": -1.132, "energy_above_hull_meV_per_atom": 59, "band_gap_eV": 5.43, "gap_is_direct": false, "least_direct_gap_eV": 5.46, "density_g_per_cm3": 2.33, "volume_Å3_per_atom": 10.12, "magnetic_order_without_4f_moments": "none", "covalent_groups_of_non_metals_per_formula_unit": {"C4H6NO4": 1, "H2O": 4}, "dimensions_of_bonding": 2, "is_polar": true, "nearest_neighbours_Å": {"H–O": 0.97, "N–H": 1.03, "H–C": 1.09, "C–O": 1.25, "H–Cl": 2.02, "Sm–O": 2.34}, "neighbours": {"N": "3 H (2 at 1.03 and 1 at 1.04 Å) and 1 C at 1.49 Å", "H1": "1 N at 1.04 Å, facing 1 Cl at 2.17 Å (N–H···Cl 153°)", "H2": "1 N at 1.03 Å, facing 1 Cl at 2.26 Å (N–H···Cl 152°)", "H3, H9 and H13": "1 C at 1.09 to 1.10 Å", "H4, H6, H8, H10, H11 and H12": "1 O at 0.97 to 0.99 Å, facing 1 Cl at 2.02 to 2.17 Å (O–H···Cl 157 to 172°)", "H5": "1 O at 0.97 Å, facing 1 Cl at 2.27 Å (O–H···Cl 163°)", "H7": "1 N at 1.03 Å, facing 1 O at 2.13 Å (N–H···O 153°)", "H14": "1 O at 0.98 Å, facing 1 O at 1.82 Å (O–H···O 148°)", "Sm": "8 O at 2.34 to 2.47 Å", "C1": "1 H at 1.09 Å, 1 N at 1.49 Å and 2 C at 1.52 and 1.53 Å", "C2": "2 H at 1.09 and 1.10 Å (106° apart) and 2 C at 1.52 Å (C–C–C 114°)", "C3 and C4": "2 O at 1.25 to 1.26 Å (124 to 125° apart) and 1 C at 1.52 to 1.53 Å", "O1, O2, O3 and O4": "2 H at 0.97 to 0.99 Å (106 to 109° apart) and 1 Sm at 2.41 to 2.47 Å", "O5, O6, O7 and O8": "1 C at 1.25 to 1.26 Å and 1 Sm at 2.34 to 2.44 Å", "Cl1": "3 H (1 at 2.12, 1 at 2.14 and 1 at 2.17 Å)", "Cl2": "1 H at 2.02 Å"}, "lowest_mixture_of_other_formulas": [{"formula": "H2O", "space_group": "R-3", "share_of_atoms": 0.3, "formation_energy_eV_per_atom": -1.067, "structure_is_from": "the Materials Project"}, {"formula": "SmCl3·6H2O", "space_group": "P2/c", "share_of_atoms": 0.244, "formation_energy_eV_per_atom": -1.415, "structure_is_by_analogy": true}, {"formula": "NH4Cl", "space_group": "P-43m", "share_of_atoms": 0.2, "formation_energy_eV_per_atom": -0.706, "structure_is_from": "the Materials Project"}, {"formula": "Sm2(CO3)3", "space_group": "I2_13", "share_of_atoms": 0.156, "formation_energy_eV_per_atom": -2.465, "structure_is_by_analogy": true}, {"formula": "C", "share_of_atoms": 0.1}], "energy_above_that_mixture_meV_per_atom": 59}, "measured": ["Measured at an unlisted temperature: a = 9.137 Å, b = 7.638 Å, c = 9.201 Å and β = 91.57° (Torres et al., J. Chem. Soc., Dalton Trans., 2002; COD 7702823). The relaxed volume is 5.4% smaller. In the measured cell, the relaxed fractional coordinates put the farthest atom 0.65 Å from its measured place.", "Measured: volume 10.70 Å³/atom (293 K, diffraction)."], "notes_on_the_results": {"notes": ["DFT reaches this structure both by itself and after a learned potential has taken the relaxation's first steps. No distortion of lower symmetry was looked for, except any that an order of spins or orbitals brings, so the crystal may be unstable against one.", "Its volume ends 5% smaller than in the measured structure from which it began. The calculation leaves out thermal and zero-point expansion.", "The strongest bonds, judged by their lengths, form layers and single Cl atoms, and the shortest contact between those is H–Cl at 2.02 Å. Between atoms other than H it is O–Cl at 3.00 Å.", "The formation energy is relative to N₂ molecules, H₂ molecules, rhombohedral Sm, graphite, O₂ molecules and Cl₂ molecules.", "No moments survive from a start with parallel spins.", "The band gap is indirect, from a point near k = (0.27, 0, 0.39) to the zone-boundary point k = (0.5, 0, 0). The least direct gap lies at a point near k = (0.45, 0, 0.1). Here k is in the reciprocal axes of the conventional cell."]}, "run_times": {"relaxation_and_ground_state": ["The learned potential PET-OMat, first guess at the structure, which DFT may not use (60 atoms): 28 s on 4 vCPUs (AMD EPYC).", "Our DFT code, r²SCAN+rVV10 single point, 2 runs (60 atoms, 3×3×3 k-mesh, spin-polarised): 30 to 32 s each on 16 vCPUs (AMD EPYC).", "Our DFT code, r²SCAN+rVV10 relaxation, 3 runs (60 atoms): from 37 s (75 k-points, 2 steps) to 66 s (3×3×3 k-mesh, 13 steps) on 16 vCPUs (AMD EPYC), summing to 2.6 min.", "Our DFT code, r²SCAN+rVV10 single point with band energies, 3 runs (60 atoms, 16 k-points): from 16 s (bands at 10 k-points) to 42 s (bands at 55 k-points) on 16 vCPUs (AMD EPYC), summing to 81 s.", "Together these used 82 vCPU-minutes."]}}